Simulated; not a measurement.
{"formula": "C4H18B2P2", "space_group": "P2_1/c", "property": "effective masses", "method": {"name": "r²SCAN+rVV10 without spin–orbit coupling or phonons, as the bare bands' conductivity masses, averaged over each edge's carriers at 300 K", "program": "The DFT code and BoltzTraP2 26.3.1"}, "notes": ["A carrier's mass is the harmonic mean over directions.", "The distance to the next band is the least at one k-point, among the states within 0.1 eV of the edge.", "Coordinates of k are in the reciprocal axes of the conventional cell.", "The remaining notes are on the crystal's structure and ground state.", "In a crystal of molecules, the gap in r²SCAN+rVV10 was typically 35 to 45% narrower than by G₀W₀ in our tests."], "caution": "Some of these results are doubtful; see the notes after them.", "structure": {"cell": {"a": 6.254, "b": 7.477, "c": 11.593, "beta": 118.87}, "sites": [["C", "4e", 0.1522, 0.0219, 0.2954], ["C", "4e", 0.2802, 0.2276, 0.5317], ["H", "4e", 0.039, 0.5595, 0.8228], ["H", "4e", 0.0416, 0.1309, 0.232], ["H", "4e", 0.1627, 0.137, 0.5494], ["H", "4e", 0.22, 0.5583, 0.7412], ["H", "4e", 0.1737, 0.1577, 0.9748], ["H", "4e", 0.2308, 0.6756, 0.491], ["H", "4e", 0.3031, 0.677, 0.1525], ["H", "4e", 0.427, 0.2239, 0.1252], ["H", "4e", 0.5221, 0.6156, 0.6657], ["B", "4e", 0.3856, 0.7326, 0.5963], ["P", "4e", 0.407, 0.1177, 0.4398]], "relaxed_in": "r²SCAN+rVV10", "starting_structure": "a measured one from the Crystallography Open Database"}, "values": {"electron_mass_mₑ": 1.4, "electron_masses_by_direction_mₑ": {"along b": 0.93, "at 22° from the normal to the bc plane": 1.2, "at 2° from [10−1]": 3.8}, "electron_density_of_states_mass_mₑ": 2.4, "effective_density_of_conduction_states_at_300_K_per_cm3": 9.5e+19, "conduction_bottom_at": "near k = (0.43, 0, −0.43)", "distance_to_the_next_conduction_band_eV": 0.0, "hole_mass_mₑ": 5.3, "hole_masses_by_direction_mₑ": {"along b": 2.6, "at 13° from [10−1]": 7.8, "at 24° from [101]": 20}, "hole_density_of_states_mass_mₑ": 9.9, "effective_density_of_valence_states_at_300_K_per_cm3": 7.8e+20, "valence_top_at": "near k = (0.47, 0.42, −0.02)", "distance_to_the_next_valence_band_eV": 0.0}, "ground_state": {"method": "r²SCAN+rVV10", "program": "dft", "energy_above_hull_meV_per_atom": 86, "magnetic_order": "none"}, "notes_on_the_results": {"notes": ["The remaining notes are on the crystal's structure and ground state.", "Its volume ends 6% smaller than in the measured structure from which it began. The calculation leaves out thermal and zero-point expansion."], "on_the_method": {"known_error": "We have no test on crystals of molecules or on bands as narrow as its holes', whose masses depend strongly on the functional, and whose real carriers often hop as small polarons."}}, "run_times": {"this_property": ["r²SCAN+rVV10 single point with band energies, 7 runs (52 atoms, 24 k-points): from 14 s (bands at 2 k-points) to 49 s (bands at 279 k-points) on 16 vCPUs, summing to 3.2 min.", "BoltzTraP2, band interpolation and Boltzmann transport (52 atoms, 7 bands, 668 irreducible k-points): 17 s on 4 vCPUs (AMD EPYC).", "Together these used 53 vCPU-minutes."]}}